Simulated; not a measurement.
{"formula": "ZnCr2O4", "space_group": "Fd-3m", "property": "the elastic constants, and the bulk, shear and Young's moduli, in HSE06", "method": {"name": "small strains in HSE06, starting from the crystal as relaxed in HSE06", "program": "dft", "run_in": "HSE06", "as_run": ["The DFT code strained the relaxed crystal in HSE06. Its stresses aren't corrected for its coarse k-mesh, since r²SCAN may not hold this insulator's state."], "in_general": "The crystal is relaxed in HSE06, with D3 dispersion if its ground state is in HSE06+D3 or has layers, chains or molecules, and strained slightly along each independent direction, in its magnetic order. Each cell's atoms are relaxed on a coarse k-mesh, and r²SCAN's change of stress on a fine one corrects for that, except in magnetic, correlated or nearly gapless insulators. The moduli are Hill's means at 0 K. The DFT code relaxes the crystal and each strained cell's atoms, and gives the stresses. Our own scripts combine them and fit the constants."}, "notes": ["The DFT code strained the relaxed crystal in HSE06. Its stresses aren't corrected for its coarse k-mesh, since r²SCAN may not hold this insulator's state."], "values": {"bulk_modulus_in_HSE06_in_GPa": 200, "shear_modulus_in_HSE06_in_GPa": 84, "Young's_modulus_in_HSE06_in_GPa": 221}, "structure": {"origin_choice": 2, "cell": {"a": 8.321}, "sites": [["Zn", "8a", 0.125, 0.125, 0.125], ["Cr", "16d", 0.5, 0.5, 0.5], ["O", "32e", 0.2618, 0.2618, 0.2618]], "relaxed_in": "HSE06", "starting_structure": "a measured one from the Crystallography Open Database"}, "notes_on_the_results": {"notes": ["Elastic constants in GPa (atoms relaxed under strains of about 1%, averaged over magnetic domains): C₁₁ = 287, C₁₂ = 157, C₄₄ = 99.8.", "A polycrystal, by Hill's mean: bulk modulus 200 GPa, shear modulus 84.1 GPa, Young's modulus 221 GPa, Poisson's ratio 0.32."]}, "run_times": {"this_calculation": ["HSE06 relaxation in a fixed cell for the elastic constants, 5 runs (28 atoms, 32 k-points, spin-polarised): from 3.6 min (2 steps) to 34 min (6 steps) on 16 vCPUs, summing to 1.9 h."]}}